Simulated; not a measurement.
{"material": "R-3c LaCuO₃(01-12) on P-62m Pd₂Ge(10-10)", "family": "joints between two conductors", "design": {"substrate": "Pd2Ge", "film": "LaCuO3", "fit": 1}, "method": "One abrupt interface between two stoichiometric slabs in vacuum, at 0 K, with the film strained to the substrate. Indices are on the axes of each space group's standard setting. Each crystal was relaxed beforehand in r²SCAN+rVV10 in VASP. The learned potential PET-MAD ranked its faces and endings, and with D3 chose the arrangement, and but for magnetic metals and some other magnets set the film's thinning and inner displacements and each slab's far face, which DFT holds as they are. r²SCAN+rVV10 in our DFT code (PAW, 480 eV, dipole correction) relaxed up to 6 Å on each side of the interface, and the same atoms of each slab alone, for up to three pairs of endings. The values are those of the pair whose joined cell has the lowest energy in that DFT, once their unlike far faces are allowed for. The joined cells have the same atoms, and what one far face costs more than another is taken from single points of the same method, on slabs as wide as one repeat of the ending, which have those far faces, as the potential relaxed them, under the same top.", "check_against_measurements": {"summary": "The works were compared with published values for 30 pairs. The 6 pairs of solid elements, whose values rest on estimated surface energies, were 0.27 J/m² off (root mean square), but the 24 of a metal on a carbide, nitride or boride, mostly measured as liquid drops and then raised by 28% (the median by which the solid metals' calculated surface energies exceed their liquids' measured surface tensions), were 1.3 J/m² too high on average, and their differences hardly beat predicting none (1.15 against 1.26 J/m²). The work functions of 41 faces, nearly all of elements, were 0.31 eV off, and 0.11 eV too low on average. Works between other compounds, and the distance, are unchecked. About a fifth of the library was added after this comparison: most of its magnets, ordered alloys and semimetals, every crystal of over 24 atoms, and those with Pr, Nd or a noble gas.", "properties": {"work of separation": {"bar": "missed, with an error in a change of 1.18 J/m², against a bar of 0.45 and 1.44 for predicting no change", "least_change_taken_as_resolved": "1.45 J/m²"}, "contact potential": {"bar": "missed, with an error in a change of 0.41 eV, against a bar of 0.30 and 0.82 for predicting no change", "least_change_taken_as_resolved": "0.45 eV"}}}, "warnings": ["Nothing tests how far the two crystals would react in time, or whether this interface could be grown. Other faces, endings or oxygen contents can give very different values."], "caution": "Some of these results are doubtful; see the notes after them.", "substrate": {"formula": "Pd2Ge", "space_group": "P-62m", "lattice_lengths_A": [6.668, 6.668, 3.485], "face": "(10-10)", "cells_in_the_ending": 1, "outer_planes_before_relaxing": "Pd₂Ge, Pd at 1.5 Å, Ge at 1.9 Å, Pd at 2.3 Å", "on_the_relaxed_bare_face": "each element's outermost atom lies at a depth of 0.0 Å for Ge and 0.0 Å for Pd", "bare_work_function_eV": 4.69}, "film": {"formula": "LaCuO3", "space_group": "R-3c", "lattice_lengths_A": [5.47, 5.47, 13.144], "face": "(01-12)", "cells_in_the_ending": 1, "outer_planes_before_relaxing": "Cu₂O₂, O₂ at 0.4 Å, La₂O₂ at 2.1 Å", "on_the_relaxed_bare_face": "each element's outermost atom lies at a depth of 0.0 Å for Cu, 0.2 Å for O and 1.9 Å for La", "note": "The lattice lengths are the unstrained crystal's, and the bare levels the strained film's.", "bare_work_function_eV": 6.31}, "fit": "4 cells of LaCuO₃(01-12) on 5 of Pd₂Ge(10-10), with [2-201] along [1-213], in 116.2 Å² and 210 atoms; the film is strained by +0.9% and −2.6% in the plane and +1.0% along its normal", "values": {"work_of_separation_J_per_m2": 2.53, "shortest_distance_across_A": 1.79, "contact_potential_eV": 1.61}, "standard_errors": {"work_of_separation_J_per_m2": 0.02, "contact_potential_eV": 0.03, "shortest_distance_across_A": 0.01}, "definitions": {"work_of_separation_J_per_m2": "The energy to part the interface into two relaxed slabs, with the film still strained.", "shortest_distance_across_A": "The shortest distance between an atom of the substrate and one of the film.", "contact_potential_eV": "The film's work function less the substrate's, on the bare faces that join.", "standard_errors": "Rough allowances for tied endings, a field in a slab, charge in r²SCAN's bands or a semimetal's gap on the k-mesh. They aren't statistical, and leave out the method's own error."}, "search": ["the learned potential PET-MAD, with D3's dispersion, relaxed 96 placings of 6 pairs of endings, and has a work of separation of 2.79 J/m² for this one", "Pd₂Ge ends, before relaxing and in one cell of its face, in Pd₂Ge, Pd at 1.5 Å, Ge at 1.9 Å, Pd at 2.3 Å", "LaCuO₃ ends, before relaxing and in one cell of its face, in Cu₂O₂, O₂ at 0.4 Å, La₂O₂ at 2.1 Å"], "other_endings": null, "bonding": "shortest distance across 1.79 Å (O–Ge, the film's atom first); contacts within 1.17 times their covalent radii and 0.7 Å of both atoms' shortest: O–Ge 6.0 per nm² at 1.79–1.87 Å, O–Pd 6.9 per nm² at 2.17–2.36 Å, Cu–Pd 7.7 per nm² at 2.52–2.94 Å", "structure": {"cell_A": [[3.485, 6.668, 0.0], [-13.939, 6.668, 0.0], [0.0, 0.0, 35.84]], "symbols": "Pd Ge Pd Pd Ge Pd Pd Pd Ge Pd Ge Pd Pd Ge Pd Pd Pd Ge Pd Ge Pd Pd Ge Pd Pd Pd Ge Pd Ge Pd Pd Ge Pd Pd Pd Ge Pd Ge Pd Pd Ge Pd Pd Pd Ge Pd Ge Pd Pd Ge Pd Pd Pd Ge Pd Ge Pd Pd Ge Pd Pd Pd Ge Pd Ge Pd Pd Ge Pd Pd Pd Ge Pd Ge Pd Pd Ge Pd Pd Pd Ge Pd Ge Pd Pd Ge Pd Pd Pd Ge La La O O O O Cu Cu O O La La O O O O Cu Cu O O La La O O O O Cu Cu O O La La O O O O Cu Cu O O La La O O O O Cu Cu O O La La O O O O Cu Cu O O La La O O O O Cu Cu O O La La O O O O Cu Cu O O La La O O O O Cu Cu O O La La O O O O Cu Cu O O La La O O O O Cu Cu O O La La O O O O Cu Cu O O", "substrate_atoms": 90, "positions_from_the_learned_potential_A": [[-8.72, 7.57, 6.93], [-8.71, 10.01, 7.3], [-10.46, 11.98, 7.68], [-10.46, 8.76, 8.83], [-12.2, 6.68, 9.14], [-8.71, 10.91, 9.62], [-10.45, 12.65, 11.13], [-8.71, 8.22, 11.08], [-10.45, 10.0, 11.12], [-8.7, 10.86, 12.66], [-8.72, 6.66, 13.08], [-10.43, 8.65, 13.29], [-10.43, 12.26, 14.4], [-8.85, 10.05, 15.0], [-8.98, 7.47, 15.42], [-10.3, 9.44, 16.84], [-9.06, 11.91, 16.85], [-10.99, 7.05, 17.39], [-5.23, 7.57, 6.93], [-5.23, 10.01, 7.3], [-10.46, 5.31, 7.68], [-6.97, 8.76, 8.83], [-8.71, 6.68, 9.14], [-8.71, 4.24, 9.62], [-10.45, 5.98, 11.13], [-5.23, 8.22, 11.08], [-6.97, 10.0, 11.12], [-8.72, 4.21, 12.7], [-5.33, 6.72, 13.04], [-7.0, 8.67, 13.46], [-10.53, 5.26, 14.7], [-5.21, 10.09, 15.02], [-5.17, 7.62, 15.43], [-7.08, 9.44, 16.54], [-8.6, 4.9, 16.97], [-7.08, 6.87, 16.79], [-1.75, 7.57, 6.93], [-5.23, 3.35, 7.3], [-6.97, 5.31, 7.68], [-3.49, 8.76, 8.83], [-5.23, 6.68, 9.14], [-5.23, 4.24, 9.62], [-6.97, 5.98, 11.13], [-1.74, 8.22, 11.08], [-3.49, 10.0, 11.12], [-5.26, 4.22, 12.66], [-1.71, 6.69, 13.03], [-3.48, 8.63, 13.38], [-6.94, 5.39, 14.65], [-4.98, 3.39, 14.96], [-1.69, 7.55, 15.42], [-3.31, 9.5, 16.49], [-4.96, 5.12, 16.75], [-3.46, 7.09, 17.4], [-12.2, 7.57, 6.93], [1.74, 3.35, 7.3], [-0.0, 5.31, 7.68], [-0.0, 2.09, 8.83], [1.74, 6.68, 9.14], [1.74, 4.24, 9.62], [-0.0, 5.98, 11.13], [-12.2, 8.22, 11.08], [-0.0, 3.33, 11.12], [1.75, 4.21, 12.62], [-12.08, 6.66, 13.0], [0.02, 1.96, 13.37], [0.04, 5.4, 14.49], [-11.88, 10.06, 14.9], [-12.07, 7.63, 15.32], [0.05, 2.97, 16.23], [2.02, 5.01, 16.72], [-0.09, 0.57, 16.89], [-1.75, 0.9, 6.93], [-1.74, 3.35, 7.3], [-3.49, 5.31, 7.68], [-3.49, 2.09, 8.83], [-1.74, 6.68, 9.14], [-1.74, 4.24, 9.62], [-3.49, 5.98, 11.13], [-1.74, 1.55, 11.08], [-3.49, 3.33, 11.12], [-1.74, 4.21, 12.63], [1.74, 6.68, 12.97], [-3.51, 1.97, 13.29], [-3.52, 5.61, 14.36], [-1.96, 3.37, 14.87], [-1.84, 0.93, 15.3], [-3.46, 2.67, 16.77], [-1.9, 5.03, 16.6], [0.09, 6.5, 16.87], [-5.06, 3.79, 28.48], [-3.56, 7.09, 28.47], [-2.79, 4.4, 28.9], [-5.75, 6.28, 28.91], [-7.67, 7.22, 26.92], [-7.09, 4.64, 26.98], [-2.52, 4.56, 26.76], [-6.04, 6.21, 26.76], [-4.37, 5.22, 26.65], [-4.98, 7.8, 26.61], [-3.39, 7.05, 24.73], [-5.15, 3.7, 24.71], [-6.23, 6.09, 24.79], [-4.05, 9.62, 24.8], [-4.17, 5.52, 23.02], [-5.28, 7.92, 23.12], [-6.0, 6.19, 22.87], [-2.51, 4.52, 22.86], [-7.83, 6.86, 22.78], [-6.7, 4.43, 22.67], [-5.09, 3.68, 20.94], [-3.4, 7.03, 20.95], [-2.7, 4.57, 20.94], [-5.81, 6.38, 20.95], [-7.34, 7.24, 18.55], [-7.13, 4.62, 19.26], [-4.24, 9.53, 18.93], [-5.9, 6.05, 18.98], [-4.43, 4.91, 18.88], [-4.65, 7.62, 18.67], [-12.03, 7.13, 28.48], [-10.53, 10.42, 28.47], [-9.76, 7.73, 28.9], [1.22, 2.94, 28.91], [-0.7, 3.89, 26.92], [-0.12, 1.3, 26.98], [-9.49, 7.89, 26.76], [0.93, 2.87, 26.76], [-11.34, 8.55, 26.65], [1.99, 4.46, 26.61], [-10.36, 10.38, 24.73], [-12.12, 7.04, 24.71], [0.74, 2.76, 24.79], [2.92, 6.29, 24.8], [-11.12, 8.87, 22.99], [1.6, 4.6, 22.97], [0.96, 2.81, 22.83], [-9.49, 7.85, 22.86], [-0.89, 3.45, 22.68], [0.36, 1.03, 22.73], [-12.06, 6.94, 20.94], [-10.38, 10.27, 20.86], [-9.71, 7.64, 20.9], [1.17, 2.75, 20.88], [-0.76, 3.81, 19.24], [-0.24, 1.15, 18.61], [2.7, 5.99, 18.97], [0.84, 2.8, 18.82], [-11.49, 8.24, 18.67], [2.06, 4.25, 18.83], [0.16, 5.46, 28.48], [-1.82, 2.09, 28.47], [2.44, 6.07, 28.9], [-0.52, 7.95, 28.91], [-2.45, 8.89, 26.92], [-1.86, 6.31, 26.98], [2.7, 6.23, 26.76], [-0.82, 7.87, 26.76], [0.86, 6.88, 26.65], [-3.23, 2.79, 26.61], [-1.65, 2.05, 24.73], [0.07, 5.37, 24.71], [-1.01, 7.76, 24.79], [-2.31, 4.62, 24.8], [1.08, 7.2, 23.03], [-3.59, 2.94, 22.99], [-0.77, 7.82, 22.86], [2.7, 6.18, 22.84], [-2.61, 8.5, 22.72], [-1.4, 6.05, 22.76], [0.11, 5.26, 20.93], [-1.67, 1.99, 20.85], [2.47, 6.19, 20.88], [-0.57, 7.75, 20.94], [-2.48, 8.87, 19.33], [-2.22, 6.38, 18.6], [-2.57, 4.4, 18.96], [-0.94, 7.88, 18.96], [0.48, 6.64, 18.61], [-3.15, 2.62, 18.97], [-6.81, 8.79, 28.48], [-8.79, 5.42, 28.47], [-4.53, 9.4, 28.9], [-7.49, 11.28, 28.91], [-9.42, 12.22, 26.92], [-8.83, 9.64, 26.98], [-4.27, 9.56, 26.76], [-7.78, 11.21, 26.76], [-6.11, 10.22, 26.65], [-10.2, 6.13, 26.61], [-8.62, 5.38, 24.73], [-6.9, 8.7, 24.71], [-7.98, 11.09, 24.79], [-9.28, 7.96, 24.8], [-5.92, 10.5, 23.06], [-10.54, 6.27, 23.08], [-7.74, 11.18, 22.85], [-4.26, 9.51, 22.87], [-9.6, 11.79, 22.66], [-8.41, 9.42, 22.65], [-6.85, 8.69, 20.94], [-8.56, 5.29, 21.04], [-4.6, 9.4, 20.95], [-7.35, 11.29, 20.94], [-9.23, 12.06, 19.13], [-8.63, 9.51, 19.39], [-9.17, 7.8, 19.03], [-7.63, 11.06, 18.93], [-6.08, 10.03, 18.47], [-9.94, 6.06, 18.49]], "relaxed_positions_A": [[-8.72, 7.57, 6.93], [-8.71, 10.01, 7.3], [-10.46, 11.98, 7.68], [-10.46, 8.76, 8.83], [-12.2, 6.68, 9.14], [-8.71, 10.91, 9.62], [-10.45, 12.65, 11.13], [-8.71, 8.22, 11.08], [-10.45, 10.0, 11.12], [-8.7, 10.87, 12.67], [-8.71, 6.67, 13.05], [-10.43, 8.65, 13.29], [-10.45, 12.24, 14.43], [-8.82, 10.08, 15.02], [-8.92, 7.48, 15.36], [-10.25, 9.4, 16.84], [-9.08, 11.9, 16.92], [-11.02, 7.07, 17.43], [-5.23, 7.57, 6.93], [-5.23, 10.01, 7.3], [-10.46, 5.31, 7.68], [-6.97, 8.76, 8.83], [-8.71, 6.68, 9.14], [-8.71, 4.24, 9.62], [-10.45, 5.98, 11.13], [-5.23, 8.22, 11.08], [-6.97, 10.0, 11.12], [-8.71, 4.24, 12.69], [-5.34, 6.72, 13.04], [-6.98, 8.7, 13.45], [-10.52, 5.26, 14.72], [-5.21, 10.1, 15.03], [-5.15, 7.64, 15.43], [-7.09, 9.43, 16.61], [-8.64, 4.91, 17.01], [-7.06, 6.83, 16.78], [-1.75, 7.57, 6.93], [-5.23, 3.35, 7.3], [-6.97, 5.31, 7.68], [-3.49, 8.76, 8.83], [-5.23, 6.68, 9.14], [-5.23, 4.24, 9.62], [-6.97, 5.98, 11.13], [-1.74, 8.22, 11.08], [-3.49, 10.0, 11.12], [-5.26, 4.23, 12.66], [-1.71, 6.69, 13.04], [-3.48, 8.63, 13.36], [-6.94, 5.36, 14.68], [-4.97, 3.4, 14.97], [-1.7, 7.58, 15.43], [-3.31, 9.55, 16.52], [-4.94, 5.14, 16.8], [-3.53, 7.17, 17.41], [-12.2, 7.57, 6.93], [1.74, 3.35, 7.3], [-0.0, 5.31, 7.68], [-0.0, 2.09, 8.83], [1.74, 6.68, 9.14], [1.74, 4.24, 9.62], [-0.0, 5.98, 11.13], [-12.2, 8.22, 11.08], [-0.0, 3.33, 11.12], [1.73, 4.21, 12.64], [-12.11, 6.67, 13.01], [0.01, 1.95, 13.36], [0.02, 5.41, 14.51], [-11.84, 10.05, 14.91], [-12.08, 7.62, 15.33], [0.05, 3.0, 16.23], [2.02, 4.96, 16.78], [-0.09, 0.6, 16.9], [-1.75, 0.9, 6.93], [-1.74, 3.35, 7.3], [-3.49, 5.31, 7.68], [-3.49, 2.09, 8.83], [-1.74, 6.68, 9.14], [-1.74, 4.24, 9.62], [-3.49, 5.98, 11.13], [-1.74, 1.55, 11.08], [-3.49, 3.33, 11.12], [-1.73, 4.21, 12.64], [1.72, 6.67, 12.98], [-3.53, 1.99, 13.3], [-3.52, 5.6, 14.37], [-1.98, 3.39, 14.9], [-1.85, 0.95, 15.32], [-3.48, 2.7, 16.84], [-1.91, 5.04, 16.62], [0.1, 6.48, 16.88], [-5.07, 3.81, 28.53], [-3.56, 7.11, 28.53], [-2.79, 4.42, 28.96], [-5.75, 6.3, 28.96], [-7.68, 7.24, 26.97], [-7.1, 4.66, 27.03], [-2.53, 4.58, 26.82], [-6.05, 6.23, 26.82], [-4.38, 5.24, 26.7], [-4.98, 7.81, 26.66], [-3.4, 7.07, 24.78], [-5.16, 3.72, 24.76], [-6.24, 6.11, 24.85], [-4.06, 9.64, 24.85], [-4.17, 5.55, 23.07], [-5.3, 7.95, 23.16], [-6.0, 6.21, 22.92], [-2.51, 4.53, 22.89], [-7.83, 6.87, 22.82], [-6.7, 4.44, 22.71], [-5.09, 3.69, 20.96], [-3.39, 7.04, 20.98], [-2.69, 4.6, 20.96], [-5.81, 6.39, 20.99], [-7.35, 7.24, 18.53], [-7.09, 4.62, 19.34], [-4.22, 9.55, 18.97], [-5.91, 6.08, 19.02], [-4.42, 4.95, 18.9], [-4.66, 7.65, 18.76], [-12.04, 7.15, 28.53], [-10.53, 10.44, 28.53], [-9.76, 7.75, 28.96], [1.21, 2.96, 28.96], [-0.71, 3.9, 26.97], [-0.13, 1.32, 27.03], [-9.5, 7.91, 26.82], [0.92, 2.89, 26.82], [-11.34, 8.57, 26.7], [1.99, 4.48, 26.66], [-10.37, 10.4, 24.78], [-12.13, 7.06, 24.76], [0.73, 2.78, 24.85], [2.91, 6.31, 24.85], [-11.12, 8.89, 23.04], [1.58, 4.62, 23.0], [0.96, 2.82, 22.88], [-9.49, 7.86, 22.9], [-0.9, 3.44, 22.71], [0.36, 1.03, 22.78], [-12.07, 6.94, 20.99], [-10.38, 10.26, 20.87], [-9.71, 7.65, 20.93], [1.15, 2.75, 20.94], [-0.78, 3.79, 19.26], [-0.22, 1.15, 18.64], [2.7, 6.0, 18.99], [0.84, 2.81, 18.82], [-11.47, 8.29, 18.72], [2.0, 4.3, 18.92], [0.16, 5.48, 28.53], [-1.82, 2.1, 28.53], [2.43, 6.08, 28.96], [-0.53, 7.96, 28.96], [-2.45, 8.91, 26.97], [-1.87, 6.32, 27.03], [2.7, 6.24, 26.82], [-0.82, 7.89, 26.82], [0.85, 6.9, 26.7], [-3.24, 2.81, 26.66], [-1.66, 2.07, 24.78], [0.07, 5.39, 24.76], [-1.01, 7.78, 24.85], [-2.31, 4.64, 24.85], [1.09, 7.23, 23.08], [-3.62, 2.96, 23.02], [-0.77, 7.83, 22.89], [2.7, 6.19, 22.88], [-2.61, 8.49, 22.77], [-1.39, 6.05, 22.79], [0.12, 5.24, 20.95], [-1.66, 1.98, 20.86], [2.48, 6.21, 20.89], [-0.58, 7.74, 20.96], [-2.48, 8.86, 19.39], [-2.23, 6.41, 18.52], [-2.58, 4.4, 18.97], [-0.96, 7.87, 18.97], [0.45, 6.65, 18.63], [-3.19, 2.61, 19.02], [-6.81, 8.81, 28.53], [-8.79, 5.44, 28.53], [-4.54, 9.42, 28.96], [-7.5, 11.3, 28.96], [-9.42, 12.24, 26.97], [-8.84, 9.66, 27.03], [-4.27, 9.58, 26.82], [-7.79, 11.23, 26.82], [-6.12, 10.24, 26.7], [-10.21, 6.15, 26.66], [-8.63, 5.4, 24.78], [-6.9, 8.72, 24.76], [-7.98, 11.11, 24.85], [-9.28, 7.98, 24.85], [-5.92, 10.52, 23.1], [-10.56, 6.29, 23.12], [-7.75, 11.19, 22.89], [-4.27, 9.52, 22.92], [-9.62, 11.79, 22.69], [-8.4, 9.42, 22.7], [-6.85, 8.69, 21.0], [-8.55, 5.29, 21.07], [-4.61, 9.41, 21.01], [-7.35, 11.31, 20.97], [-9.24, 12.03, 19.19], [-8.6, 9.49, 19.44], [-9.16, 7.8, 19.05], [-7.62, 11.06, 18.95], [-6.05, 10.09, 18.44], [-9.93, 6.09, 18.49]], "largest_force_eV_per_A": 0.039}, "notes_on_the_results": {"warnings": ["The comparison with measurements ranked the pairs of endings by their works of separation less the learned potential's costs of cutting their faces, and wasn't repeated with this ranking.", "Another pair of endings ties with the first in this ranking, so its values could have come first."], "why_null": "Values of other_endings that aren't known to be sound are left out."}, "run_times": ["structure search with the learned potential PET-MAD and D3 (210 atoms): 972 s on 16 vCPUs (AMD EPYC).", "r²SCAN+rVV10 relaxation of a slab in our DFT code, 7 runs (90 to 210 atoms): 66 to 907 s each on 16 vCPUs (AMD EPYC).", "r²SCAN+rVV10 single point of a slab in our DFT code, 7 runs (90 to 210 atoms): 43 to 603 s each on 16 vCPUs (AMD EPYC, Intel Xeon).", "r²SCAN+rVV10 single points of two or three slabs that differ in their far faces, for the ranking, in our DFT code, 2 runs (18 to 27 atoms): 99 to 127 s each on 16 vCPUs (Intel Xeon)."]}